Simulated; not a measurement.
{"formula": "Sb2O3", "space_group": "P2_12_12_1", "property": "electric field gradients and quadrupole couplings", "method": {"name": "r²SCAN", "program": "dft", "known_error": "In our tests on 74 crystals, 83 quadrupole couplings of various elements lay typically 10% from the measured ones, and within 25% four times in five, though small ones can be far off."}, "notes": ["The gradients are for atoms at rest. Vzz is the tensor's principal value of largest size. A coupling is the size of eQVzz/h, for the isotope's tabulated quadrupole moment Q (Stone, IAEA, INDC(NDS)-0833, 2021). A site's number counts its element's sites in the structure's order.", "Spin–orbit coupling is left out, which can move the gradients at and beside Sb. In our tests it moved some heavy elements' by next to nothing, and Bi's in Bi₂Se₃ by over half.", "The remaining notes are on the crystal's structure and ground state.", "The measured crystal that matches it was made under high pressure, and may be only metastable at normal pressure.", "A real form can lie above another if it is made at high pressure or temperature. DFT can also misrank two forms, as r²SCAN puts rutile above anatase, and hcp Co above bcc.", "The gap in r²SCAN is typically 20 to 30% too narrow, by our tests."], "caution": "The crystal's structure or ground state is in some doubt; see the notes after the results.", "values": {"sites": {"Sb1": {"Vzz_1e21_V_per_m2": -35.6, "asymmetry": 0.18, "Vzz_axis": "at 53° to its shortest bond (to O)", "isotope": "121Sb", "quadrupole_coupling_size_MHz": 467, "highest_NQR_line_MHz": 139}, "Sb2": {"Vzz_1e21_V_per_m2": -35.7, "asymmetry": 0.12, "Vzz_axis": "at 56° to its shortest bond (to O)", "isotope": "121Sb", "quadrupole_coupling_size_MHz": 468, "highest_NQR_line_MHz": 140}, "Sb3": {"Vzz_1e21_V_per_m2": -38.2, "asymmetry": 0.02, "Vzz_axis": "at 51° to its shortest bond (to O)", "isotope": "121Sb", "quadrupole_coupling_size_MHz": 502, "highest_NQR_line_MHz": 150}, "Sb4": {"Vzz_1e21_V_per_m2": -36.1, "asymmetry": 0.17, "Vzz_axis": "at 51° to its shortest bond (to O)", "isotope": "121Sb", "quadrupole_coupling_size_MHz": 474, "highest_NQR_line_MHz": 141}, "O1": {"Vzz_1e21_V_per_m2": 9.41, "asymmetry": 0.42, "isotope": "17O", "quadrupole_coupling_size_MHz": 5.82, "highest_NQR_line_MHz": 1.69}, "O2": {"Vzz_1e21_V_per_m2": 9.55, "asymmetry": 0.39, "isotope": "17O", "quadrupole_coupling_size_MHz": 5.91, "highest_NQR_line_MHz": 1.72}, "O3": {"Vzz_1e21_V_per_m2": 8.69, "asymmetry": 0.65, "isotope": "17O", "quadrupole_coupling_size_MHz": 5.38, "highest_NQR_line_MHz": 1.51}, "O4": {"Vzz_1e21_V_per_m2": 8.69, "asymmetry": 0.78, "isotope": "17O", "quadrupole_coupling_size_MHz": 5.38, "highest_NQR_line_MHz": 1.48}, "O5": {"Vzz_1e21_V_per_m2": 10.7, "asymmetry": 0.54, "isotope": "17O", "quadrupole_coupling_size_MHz": 6.65, "highest_NQR_line_MHz": 1.9}, "O6": {"Vzz_1e21_V_per_m2": 11.1, "asymmetry": 0.54, "isotope": "17O", "quadrupole_coupling_size_MHz": 6.86, "highest_NQR_line_MHz": 1.96}}}, "structure": {"cell": {"a": 7.611, "b": 7.719, "c": 11.809}, "sites": [["Sb", "4a", 0.0078, 0.012, 0.243], ["Sb", "4a", 0.0377, 0.566, 0.7617], ["Sb", "4a", 0.222, 0.2905, 0.485], ["Sb", "4a", 0.2312, 0.2421, 0.0168], ["O", "4a", 0.0146, 0.3598, 0.3922], ["O", "4a", 0.0654, 0.6848, 0.614], ["O", "4a", 0.0612, 0.2188, 0.1432], ["O", "4a", 0.1358, 0.7649, 0.8504], ["O", "4a", 0.1556, 0.4831, 0.9905], ["O", "4a", 0.2555, 0.4275, 0.7474]], "relaxed_in": "r²SCAN", "starting_structure": "a measured one from the Crystallography Open Database"}, "ground_state": {"method": "r²SCAN", "program": "dft", "energy_above_hull_meV_per_atom": 33, "magnetic_order": "none"}, "notes_on_the_results": {"notes": ["By Löwdin's projections, Sb2's p orbital along the axis of Vzz holds 0.88 electrons, and the two across it 0.52 each on average; Sb3's p orbital along the axis of Vzz holds 0.87 electrons, and the two across it 0.52 each on average; Sb4's p orbital along the axis of Vzz holds 0.86 electrons, and the two across it 0.52 each on average. These counts move charge from anions to cations, so they compare only between sites with like neighbours, and to about 0.03 electron. In our tests such counts followed large changes of a gradient, but not always those of about 10%.", "The remaining notes are on the crystal's structure and ground state.", "Its volume ends 5% larger than in the measured structure from which it began, which is beyond the usual error.", "The crystal lies 33 meV per atom above another structure of this formula, a measured one (COD 9007609) in space group Fd-3m, made of separate Sb₄O₆ molecules."]}, "run_times": {"this_property": ["r²SCAN single point with electric field gradients (40 atoms, 72 k-points): 35 s on 16 vCPUs (AMD EPYC).", "r²SCAN single point (40 atoms, 72 k-points): 48 s on 16 vCPUs (AMD EPYC).", "Together these used 22 vCPU-minutes."]}}